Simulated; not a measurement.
{"series": "Binding of L, with a charge of −1, to give Sb(III) with 4 × L, at a net charge of −1", "what_changes": "the ligand L", "about": "These values are gathered from the members' own records, and the series may have further members that aren't given here. A pair of members is compared in the methods that have both. The methods disagree on it if two put it in opposite orders, each by more than any stated margin, and it's otherwise too close to tell if one is within that margin. Signs are counted likewise. A percentage is null where the mean size is within the margin. Agreement between methods doesn't show that they're right.", "quantities": [{"quantity": "log₁₀ K of binding, with 12 outer waters", "methods_and_checks": ["Single points in def2-TZVPD and SMD water, with any CCSD(T) in a local approximation (DLPNO) and near its basis limit, on B3LYP-D4's structures and vibrations of the lowest forms that a learned potential proposed, at 25 °C. Any CCSD(T) has ωB97M-V's outer waters. All methods share their arrangements, which scatter by about 6 kJ/mol a solute, so small differences between members may be chance. Against 553 binding constants that were measured, or follow from measured constants, ωB97M-V's values with 12 outer waters were 2.5 powers of ten off on average (50% of their mean size), with a mean error of +1.8. The other methods' average misses were: PBE0-D3(BJ) 3.3, r²SCAN-D4 2.9, CCSD(T) 2.5 (on 131). Between like-charged cases that differ only in the ion or the ligand, the 2741 changes were off by 67% of their measured mean size, and 92% of the 1754 of a power of ten or more had the right sign. Within one oxidation state, the 2708 changes were off by 67% of their measured mean size, and 92% of the 1736 of a power of ten or more had the right sign. The check of ωB97M-V, whose marks were 2 powers of ten, 50% and 85%, was missed."], "members": [{"member": "chloride, as Cl⁻", "note": "[SbCl₃(H₂O)] + Cl⁻ ⇌ [SbCl₄(H₂O)]⁻.", "ωB97M-V": 0.2, "PBE0-D3(BJ)": 0.2, "r²SCAN-D4": 0.1, "CCSD(T)": 0.5}, {"member": "fluoride, as F⁻", "note": "[SbF₃(H₂O)₂] + F⁻ ⇌ [SbF₄(H₂O)]⁻ + H₂O.", "ωB97M-V": 2.8, "PBE0-D3(BJ)": 1.8, "r²SCAN-D4": 2.3, "CCSD(T)": 3.7}], "agreement": {"margin": 0.5, "all methods": {"on_each_member's_sign": {"agree": 1, "disagree": 0, "too_close_to_tell": 1}, "on_each_pair's_order": {"agree": 1, "disagree": 0}}, "PBE0-D3(BJ) against ωB97M-V": {"on_each_member's_sign": {"agree": 1, "disagree": 0, "too_close_to_tell": 1}, "on_each_pair's_order": {"agree": 1, "disagree": 0}, "mean_difference": -0.5, "mean_absolute_difference_as_percent_of_the_mean_size": 33.3, "mean_absolute_difference_in_changes_between_members_as_percent_of_their_mean_size": 38.5}, "r²SCAN-D4 against ωB97M-V": {"on_each_member's_sign": {"agree": 1, "disagree": 0, "too_close_to_tell": 1}, "on_each_pair's_order": {"agree": 1, "disagree": 0}, "mean_difference": -0.3, "mean_absolute_difference_as_percent_of_the_mean_size": 20.0, "mean_absolute_difference_in_changes_between_members_as_percent_of_their_mean_size": 15.4}, "CCSD(T) against ωB97M-V": {"on_each_member's_sign": {"agree": 1, "disagree": 0, "too_close_to_tell": 1}, "on_each_pair's_order": {"agree": 1, "disagree": 0}, "mean_difference": 0.6, "mean_absolute_difference_as_percent_of_the_mean_size": 40.0, "mean_absolute_difference_in_changes_between_members_as_percent_of_their_mean_size": 23.1}}}, {"quantity": "log₁₀ K of binding, with no outer waters", "methods_and_checks": ["Single points in def2-TZVPD and SMD water, with any CCSD(T) in a local approximation (DLPNO) and near its basis limit, on B3LYP-D4's structures and vibrations of the lowest forms that a learned potential proposed, at 25 °C. Each species' form was chosen by ωB97M-V, allowing for outer waters, and so needn't be its lowest without them, or in another method. Against 553 binding constants that were measured, or follow from measured constants, ωB97M-V's values with no outer waters were 9.3 powers of ten off on average (185% of their mean size), with a mean error of +9.3. The other methods' average misses were: PBE0-D3(BJ) 10.0, r²SCAN-D4 10.1, LC-ωPBE-D3(BJ) 10.4, CCSD(T) 9.1 (on 188). Between like-charged cases that differ only in the ion or the ligand, the 2741 changes were off by 121% of their measured mean size, and 93% of the 1754 of a power of ten or more had the right sign. Within one oxidation state, the 2708 changes were off by 120% of their measured mean size, and 93% of the 1736 of a power of ten or more had the right sign. The check of ωB97M-V, whose marks were 2 powers of ten, 50% and 85%, was missed."], "members": [{"member": "chloride, as Cl⁻", "note": "[SbCl₃(H₂O)] + Cl⁻ ⇌ [SbCl₄(H₂O)]⁻.", "ωB97M-V": 3.9, "PBE0-D3(BJ)": 5.3, "r²SCAN-D4": 5.8, "LC-ωPBE-D3(BJ)": 3.5, "CCSD(T)": 4.3}, {"member": "fluoride, as F⁻", "note": "[SbF₃(H₂O)₂] + F⁻ ⇌ [SbF₄(H₂O)]⁻ + H₂O.", "ωB97M-V": 13.3, "PBE0-D3(BJ)": 13.4, "r²SCAN-D4": 14.5, "LC-ωPBE-D3(BJ)": 12.9, "CCSD(T)": 14.2}], "agreement": {"margin": 0.5, "all methods": {"on_each_member's_sign": {"agree": 2, "disagree": 0}, "on_each_pair's_order": {"agree": 1, "disagree": 0}}, "PBE0-D3(BJ) against ωB97M-V": {"on_each_member's_sign": {"agree": 2, "disagree": 0}, "on_each_pair's_order": {"agree": 1, "disagree": 0}, "mean_difference": 0.75, "mean_absolute_difference_as_percent_of_the_mean_size": 8.7, "mean_absolute_difference_in_changes_between_members_as_percent_of_their_mean_size": 13.8}, "r²SCAN-D4 against ωB97M-V": {"on_each_member's_sign": {"agree": 2, "disagree": 0}, "on_each_pair's_order": {"agree": 1, "disagree": 0}, "mean_difference": 1.55, "mean_absolute_difference_as_percent_of_the_mean_size": 18.0, "mean_absolute_difference_in_changes_between_members_as_percent_of_their_mean_size": 7.4}, "LC-ωPBE-D3(BJ) against ωB97M-V": {"on_each_member's_sign": {"agree": 2, "disagree": 0}, "on_each_pair's_order": {"agree": 1, "disagree": 0}, "mean_difference": -0.4, "mean_absolute_difference_as_percent_of_the_mean_size": 4.7, "mean_absolute_difference_in_changes_between_members_as_percent_of_their_mean_size": 0.0}, "CCSD(T) against ωB97M-V": {"on_each_member's_sign": {"agree": 2, "disagree": 0}, "on_each_pair's_order": {"agree": 1, "disagree": 0}, "mean_difference": 0.65, "mean_absolute_difference_as_percent_of_the_mean_size": 7.6, "mean_absolute_difference_in_changes_between_members_as_percent_of_their_mean_size": 5.3}}}, {"quantity": "the product's shortest bond from the centre to that ligand, in Å", "methods_and_checks": ["B3LYP-D4 in C-PCM water, with no outer waters. Each species' form was chosen by ωB97M-V, allowing for outer waters, and so needn't be its lowest without them, or in another method."], "members": [{"member": "chloride, as Cl⁻", "note": "In [SbCl₄(H₂O)]⁻.", "B3LYP-D4": 2.447}, {"member": "fluoride, as F⁻", "note": "In [SbF₄(H₂O)]⁻.", "B3LYP-D4": 1.998}]}]}